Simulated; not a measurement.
{"formula": "Sr2FeTiO6", "space_group": "Fm-3m", "property": "band gap", "method": {"name": "HSE06, without phonons or spin–orbit coupling", "program": "dft", "known_error": "In our tests HSE06 left no gap in two magnets that are measured to have one of about 1 eV or more."}, "notes": ["The calculation keeps the crystal's symmetry, so it could miss a gap that needs orbitals or charges to order, or atoms to pair.", "The remaining notes are on the crystal's structure and ground state.", "r²SCAN+U can choose the wrong magnetic order, or give one to a crystal that really has none."], "caution": "The crystal's structure or ground state is in some doubt; see the notes after the results.", "values": {"band_gap_eV": 0.0, "sizes_of_the_largest_moments_within_atomic_spheres_μB": {"Fe": 3.56}}, "structure": {"cell": {"a": 7.771}, "sites": [["Sr", "8c", 0.25, 0.25, 0.25], ["Fe", "4a", 0, 0, 0], ["Ti", "4b", 0.5, 0.5, 0.5], ["O", "24e", 0.2495, 0, 0]], "relaxed_in": "r²SCAN+U (U = 2.5 eV on Fe and 1.4 eV on Ti)", "starting_structure": "a calculated one from the Materials Project"}, "ground_state": {"method": "r²SCAN+U", "program": "dft", "energy_above_hull_meV_per_atom": 36, "band_gap_eV": 0.0, "magnetic_order": "antiferromagnetic"}, "notes_on_the_results": {"notes": ["The remaining notes are on the crystal's structure and ground state.", "Another structure of this formula, one from the Materials Project in space group P4/mmm, lies 26 meV per atom below the crystal.", "The Fe ions lie on a symmetry axis and, by a rough count from the net moment, may have their d level partly filled, and no run started from a Jahn–Teller distortion that alternates from ion to ion. So r²SCAN+U could have missed a gap that needs such a distortion, or an order of the orbitals or charges.", "The crystal comes out as a metal with its U, which suits insulators: a U favours moments, and an order of charges or orbitals that would open a gap can be missed."]}, "run_times": {"this_property": ["HSE06 single point with band energies, 2 runs (20 atoms, 64 k-points, bands at 3 k-points, spin-polarised): 54 s to 2.1 min each on 16 vCPUs.", "PBEsol+U single point, 6 runs (20 atoms, 18 k-points, spin-polarised): 6 to 11 s each on 4 vCPUs, summing to 52 s.", "PBEsol+U search for the lowest filling of the orbitals (20 atoms, 18 k-points, spin-polarised, light settings): 8 s on 4 vCPUs (Intel Xeon).", "Together these used 52 vCPU-minutes."]}}